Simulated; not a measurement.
{"formula": "MgCu4Ga", "space_group": "F-43m", "property": "orbital make-up of the electronic states", "method": {"name": "r²SCAN, with Löwdin's projections of the states", "program": "our DFT code", "known_error": "In our tests on 61 crystals, our DFT code and VASP agreed within 0.05 eV on a centre and 1 point on a share nine times in ten, but another choice of orbitals often changes a share by 10 to 60% of itself, and typically moves a centre by 0.1 eV, or by 0.3 for an early metal's d and 0.7 for a metal's p."}, "notes": ["Our DFT code projects the states on free atoms' orbitals, made orthogonal by Löwdin's method, and our own script averages over energy, so counts and shares are approximate.", "A shell's centre is the mean energy of the middle 80% of its filled states, over all its element's atoms, and its marks are the means around their 10% and 90% points. Its count includes its share of the bonds, so a formally empty shell has one too.", "Energies are from the Fermi level, and states are counted down to −12 eV, or −17 for Ga 4s and Ga 4p. A shell may have gaps between its marks, so its centre is a mean and needn't be a level. Weight in a distant band can pull a mark far out, and the centre too.", "Densities of states are of both spins, and are converged to about 5%, except beside narrow peaks and in dips. Those at the Fermi level are averaged over about 0.1 eV, so beside a steep edge they take in its tail.", "The rest of the states lies in shells that aren't named, such as most elements' outer s, or in no orbital, as between the atoms. Most metals' empty p shells aren't projected on, so their neighbours' counts and shares take in part of that weight."], "structure": {"cell": {"a": 6.851}, "sites": [["Mg", "4a", 0, 0, 0], ["Cu", "16e", 0.6249, 0.6249, 0.6249], ["Ga", "4c", 0.25, 0.25, 0.25]], "relaxed_in": "r²SCAN", "starting_structure": "a calculated one from the Alexandria database"}, "values": {"filled_shells": {"Cu 3d": {"electrons_per_atom": 9.8, "centre_eV": -3.08, "lower_mark_eV": -4.4, "upper_mark_eV": -1.9}, "Ga 4s": {"electrons_per_atom": 1.5, "centre_eV": -6.26, "lower_mark_eV": -8.9, "upper_mark_eV": -1.3}, "Ga 4p": {"electrons_per_atom": 3.0, "centre_eV": -3.28, "lower_mark_eV": -6.4, "upper_mark_eV": -0.3}}, "states_at_the_fermi_level_per_eV_per_atom": 0.44, "mean_states_per_eV_per_atom_in_ranges_from_the_fermi_level": {"−1.5 to 0 eV": 0.42, "−0.3 to 0 eV": 0.5, "0 to 0.3 eV": 0.37, "0 to 1.5 eV": 0.18}, "shares_at_the_fermi_level_percent": {"Ga 4p": 40, "Cu 3d": 22, "Ga 4s": 2, "the rest": 35}, "states_at_the_fermi_level_per_eV_per_atom_of_its_element": {"Cu 3d": 0.15, "Ga 4s": 0.057, "Ga 4p": 1.07}}, "ground_state": {"method": "r²SCAN", "program": "our DFT code", "energy_above_hull_meV_per_atom": 72, "magnetic_order": "none"}, "notes_on_the_results": {"notes": ["Within 1.5 eV of the Fermi level the density of states, per eV and atom and averaged over about 0.1 eV, is highest (0.73) at the lower end of that range. Within 1.5 eV of the Fermi level it is lowest (0.095) at +1.10 eV."]}, "run_times": {"this_property": ["Our DFT code, r²SCAN single point with density of states (6 atoms, 9×9×9 k-mesh, 17×17×17 k-mesh for the density of states): 28 s on 4 vCPUs (AMD EPYC)."]}}